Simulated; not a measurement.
{"formula": "Na2BeSe2", "space_group": "Ibam", "property": "effective masses", "method": {"name": "r²SCAN without spin–orbit coupling or phonons, as the bare bands' conductivity masses, averaged over each edge's carriers at 300 K", "program": "The DFT code and BoltzTraP2 26.3.1", "known_error": "In our tests against HSE06 with spin–orbit coupling, r²SCAN's mean masses were 8% off for the electrons of 12 semiconductors and 13% off for the holes of nine, which were mostly too light."}, "notes": ["A carrier's mass is the harmonic mean over directions.", "The distance to the next band is the least at one k-point, among the states within 0.1 eV of the edge.", "Coordinates of k are in the reciprocal axes of the conventional cell.", "The remaining notes are on the crystal's structure and ground state.", "The gap in r²SCAN is typically 20 to 30% too narrow, by our tests."], "values": {"electron_mass_mₑ": 0.26, "electron_masses_by_direction_mₑ": {"along a": 0.25, "along c": 0.26, "along b": 0.26}, "electron_density_of_states_mass_mₑ": 0.25, "effective_density_of_conduction_states_at_300_K_per_cm3": 3.2e+18, "conduction_bottom_at": "Γ", "distance_to_the_next_conduction_band_eV": 0.41, "hole_mass_mₑ": 2.3, "hole_masses_by_direction_mₑ": {"along c": 1.2, "along a": 2.9, "along b": 9.6}, "hole_density_of_states_mass_mₑ": 5.1, "effective_density_of_valence_states_at_300_K_per_cm3": 2.9e+20, "valence_top_at": "near k = (0.57, 0, 0)", "distance_to_the_next_valence_band_eV": 0.16}, "structure": {"cell": {"a": 6.21, "b": 11.691, "c": 5.802}, "sites": [["Na", "8j", 0.1722, 0.3577, 0], ["Be", "4a", 0, 0, 0.25], ["Se", "8j", 0.1962, 0.1073, 0]], "relaxed_in": "r²SCAN", "starting_structure": "a calculated one, made by putting other elements into a structure from the Materials Project or the Crystallography Open Database and relaxing it with the learned potential PET-OMat"}, "ground_state": {"method": "r²SCAN", "program": "dft", "energy_above_hull_meV_per_atom": 0, "magnetic_order": "none"}, "run_times": {"this_property": ["r²SCAN single point with band energies, 3 runs (10 atoms, 48 k-points): from 4 s (bands at 1 k-point) to 12 s (bands at 86 k-points) on 4 vCPUs (AMD EPYC), summing to 25 s.", "r²SCAN single point with band energies, 4 runs (10 atoms, 48 k-points): from 5 s (bands at 320 k-points) to 10 s (bands at 289 k-points) on 16 vCPUs (AMD EPYC), summing to 32 s.", "BoltzTraP2, band interpolation and Boltzmann transport (10 atoms, 6 bands, 637 irreducible k-points): 19 s on 4 vCPUs (AMD EPYC).", "Together these used 11 vCPU-minutes."]}}